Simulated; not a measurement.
{"formula": "Gd3Ga5O12", "space_group": "Ia-3d", "property": "relaxed structure and ground state", "method": {"name": "vdW-DF-cx", "program": "VASP 6.6.1", "in_general": "The crystal is relaxed with density functional theory in VASP, a plane-wave PAW code, using vdW-DF-cx, a nonlocal van der Waals functional, with spin. DFT starts from a learned potential's guess (PET-MAD or PET-OMat) where that lies near the starting structure, and from the starting structure too where the guess goes far. A few collinear magnetic orders are tried wherever a moment survives, and the relaxation keeps the starting symmetry unless such an order lowers it. All this is at 0 K, for perfectly ordered crystals, without zero-point energy, spin–orbit coupling or a Hubbard U. VASP gives the energies, forces and stresses, and our own optimiser moves the atoms and the cell, with the stress corrected for the finite cutoff."}, "structure": {"cell": {"a": 12.384}, "sites": [["Gd", "24c", 0.125, 0, 0.25], ["Ga", "16a", 0, 0, 0], ["Ga", "24d", 0.375, 0, 0.25], ["O", "96h", 0.0281, 0.0554, 0.6495]], "relaxed_in": "vdW-DF-cx", "starting_structure": "a measured one from the Crystallography Open Database", "before_relaxation": {"space_group": "Ia-3d", "cell": {"a": 12.383}, "sites": [["Gd", "24c", 0.125, 0, 0.25], ["Ga", "16a", 0, 0, 0], ["Ga", "24d", 0.375, 0, 0.25], ["O", "96h", 0.0289, 0.0542, 0.6494]]}}, "values": {"volume_Å3_per_atom": 11.87, "density_g_per_cm3": 7.08, "formation_energy_eV_per_atom": -2.634, "band_gap_eV": 3.29, "least_direct_gap_eV": 3.29, "magnetic_order": "antiferromagnetic", "net_spin_moment_μB_per_formula_unit": 0.0, "largest_atomic_spin_moment_μB": 6.83}, "measured": ["Measured at an unlisted temperature: a = 12.383 Å (Sawada, Journal of Solid State Chemistry, 1997; COD 9013458). The relaxed volume is the same. In the measured cell, the relaxed fractional coordinates put every atom within 0.02 Å of its measured place."], "notes_on_the_results": {"notes": ["Relaxed Gd₃Ga₅O₁₂: space group Ia-3d, 80 atoms in the primitive cell, 11.87 Å³ per atom, 7.08 g/cm³", "Neighbours: Gd has 8 O (4 at 2.37 and 4 at 2.45 Å). Ga1 has 6 O at 2.00 Å [GaO₆ octahedron, angles 85 to 95°]. Ga2 has 4 O at 1.86 Å [GaO₄ tetrahedron, angles 100 to 115°]. O has 2 Ga at 1.86 and 2.00 Å (127° apart) and 2 Gd at 2.37 and 2.45 Å. The shortest Gd–Ga distance is 3.10 Å, Ga–Ga 3.46 Å and Gd–Gd 3.79 Å.", "Formation energy: −2.634 eV per atom, from hcp Gd (space group P6_3/mmc, antiferromagnetic in vdW-DF-cx, unlike the real metal), α-Ga (space group Cmce) and O₂ molecules.", "Magnetism: antiferromagnetic, with no net moment. Spins are opposed in half of the Gd–Gd pairs at 3.79 Å. The spins form alternating (111) layers, 1.8 Å apart. The moments within atomic spheres, whose radii are about 0.4 of each atom's shortest bond and so grow with it, are Gd ±6.83 μB. A doubled cell would be over our limit of 80 atoms, so spins that are one cell apart were parallel in every start.", "This is the lowest state found from four collinear starts. On the structure relaxed from parallel spins, rougher runs with fewer k-points give the states these energies in meV per Gd, by the share of Gd–Gd pairs that are opposed: this order (half at 3.79 Å, half at 5.79 Å and none at 6.19 Å), −0.8; half at 3.79 Å, half at 5.79 Å and all at 6.19 Å, −0.7; none at 3.79 Å, all at 5.79 Å and all at 6.19 Å, −0.1; parallel, 0. With the full k-points, and relaxed only where that promised a gain, this state lies 0.8 meV per Gd below parallel spins. This order promised next to none, so its structure is the one to which the parallel start relaxed.", "Band gap (vdW-DF-cx): 3.29 eV, direct, at Γ."]}, "run_times": {"this_calculation": ["The learned potential PET-OMat, first guess at the structure, which DFT may not use (80 atoms): 6 s on 4 vCPUs (AMD EPYC).", "VASP, vdW-DF-cx single point, 7 runs (80 atoms, spin-polarised): from 12 min (2×2×2 k-mesh, light settings) to 37 min (3×3×3 k-mesh) on 32 vCPUs, summing to 2.4 h.", "The learned potential PET-OMat, finite-difference Hessian to precondition DFT's relaxation (80 atoms): 10 s on 4 vCPUs (AMD EPYC).", "VASP, vdW-DF-cx relaxation (80 atoms, 2×2×2 k-mesh, spin-polarised, 3 steps): 53 min on 32 vCPUs (AMD EPYC).", "VASP, vdW-DF-cx single point with band energies (80 atoms, 3×3×3 k-mesh, bands at 16 k-points, spin-polarised): 93 min on 32 vCPUs (AMD EPYC).", "Together these used 153 vCPU-hours."]}}